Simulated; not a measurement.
{"step": "Al(MeCp)I* → Al(MeCp)* + I*", "abbreviations": {"MeCp": "methylcyclopentadienyl, C6H7"}, "face": "D0₂₃-ZrAl₃(110)", "about": "Part of a network of reactions for the thermal atomic layer deposition of ZrAl3 on itself. The slab was cut from the crystal at rev-vdW-DF2's lattice (a = 4.007, c = 17.296 Å), and is 8.6 Å thick, with its lowest 57% of atoms held and Al outermost. In rev-vdW-DF2 it had the lowest surface energy of 26 endings of 5 low-index faces that aren't polar, each in its smallest cell, at chemical potentials midway between those of the film's equilibria with its two neighbouring solids. In rev-vdW-DF2's tests of this slab with Cl, CO and an adatom, a finer k-mesh than the energies' moved an energy of adsorption by up to 0.03 eV (1.9%), a wider cell (where the site was the same) by 0.01 eV (0.7%), and more held layers by 0.05 eV (3.6%), where the percentages are of those energies' mean size. The film is taken to be this form of the crystal, though it may grow in another, or be amorphous.", "method": "Plane-wave PAW DFT in our DFT code. rev-vdW-DF2 made the structures and vibrations, from starts that learned potentials proposed, and r²SCAN+rVV10, optB88-vdW and RPBE are single points on those structures. optB88-vdW is close kin to rev-vdW-DF2, so their agreement shows little, and RPBE has no dispersion, so it binds large fragments too weakly. A star marks what is adsorbed. Each fragment is alone in its cell on a clean face, where a film that grows is crowded and rough. Energies are electronic, with no zero-point energy unless they say so. The slab is Al66Zr18, with its lowest 48 atoms held, in a cell of 1.47 nm² by 27.5 Å, with a dipole correction. Its k-mesh is 2×2 shifted for structures and 3×3 shifted for energies, which are extrapolated from a Gaussian smearing of 0.2 eV. Each energy had a search for lower electronic states. rev-vdW-DF2's also tested for a magnet, and the other methods have spin only where it found one. Wavenumbers are with the slab held still, so by the reduced mass the stretch of a bond to one of its atoms is too low, by up to about half where that atom is much the lighter. Reactants and products are each at their lowest found, and apart, from runs that aren't among those timed here. Atoms count as bonded within 1.22 times the sum of their covalent radii plus 0.1 Å, and hollows of different stacking aren't told apart.", "search": "The learned potential PET-MAD began 18 scans and 40 guesses with the bonds half made, and refined the lowest, which it also tried at 24 other places. Another learned potential climbed from 32 copies of the lowest tops. DFT tried 4 of the lowest paths, and a lower one may exist. Moves between sites and conformers are taken to be faster than the step. One calculator jumped between all these structures, which is the likely cause of any warning on its trajectory's energy.", "known_errors": ["Against 15 barriers of small molecules on Ru, Rh, Ir and NiAl, derived from measurements (three are those of functionals that match molecular beams, one of them RPBE), the mean absolute error was 0.41 eV (46% of the mean size) in rev-vdW-DF2, 0.50 (55%) in r²SCAN+rVV10, 0.35 (39%) in optB88-vdW and 0.16 (18%) in RPBE. On average rev-vdW-DF2 put the 7 from the gas 0.56 eV (77%) too low, the 5 splittings on the surface 0.29 eV (31%) too low and the 3 recombinations 0.28 eV (22%) too high. In rev-vdW-DF2, 29 differences between them of over 0.2 eV (0.87 on average) were 58% off, and 86% had the right sign. So rev-vdW-DF2 missed our pass mark (0.2 eV and 25%, with differences under 50% off and 85% right in sign). RPBE met it. Trends between faces are barely tested. No measured case had a halogen, a precursor or a large ligand, or was on Mo or a silicide.", "In all 26 whole reactions that were checked against tabulated enthalpies (of metal halides, carbonyls and RuO₄), all four methods put the way from the gaseous precursor to the film too far uphill, by a mean 1.6 to 1.9 eV a molecule (47% to 57% of the mean size). Their spread doesn't show this error, and how it's shared among the steps is unknown.", "A random 162 steps were searched again on PET-MAD alone, about three times as hard and from another seed. In rev-vdW-DF2 its top was over 0.1 eV lower (about 14% of a typical barrier) in 24, and that much higher in 11. Only 10 of the lower ones were converged saddles that lead to the products, and those were at most 0.5 eV lower.", "As a test of the program alone, VASP made r²SCAN+rVV10 single points on the same structures for 1099 steps of smaller fragments without spin. Its barriers differed from our DFT code's by a mean 0.004 eV (0.6% of their mean size), and by at most 0.03."], "outcome": "In DFT a rough band between a minimum of the reactants and one of the products showed no saddle above both, so the top is the highest minimum on it.", "top_above_the_reactants_eV": {"rev-vdW-DF2": 0.0, "r²SCAN+rVV10": 0.0, "optB88-vdW": 0.0, "RPBE": 0.0, "range": "0.00 eV, of values near zero (0.00 eV without RPBE)"}, "reaction_energy_eV": {"rev-vdW-DF2": -0.15, "r²SCAN+rVV10": -0.23, "optB88-vdW": -0.13, "RPBE": -0.4, "range": "0.27 eV, 119% of their mean size (0.10 eV without RPBE)", "signs": "agree"}, "rates": {"about": "By transition-state theory, at kT/h over the highest in free energy of the top and the two sides, with no tunnelling, diffusion or count of equivalent paths. Where two fragments meet, a constant is per site, and is to be multiplied by both coverages. The adsorbate's atoms vibrate harmonically on a rigid slab, with imaginary modes and those under 50 cm⁻¹ raised to that, which understates the entropy of what is loosely bound.", "°C": [200, 300, 400], "forward": "In every method its free energy only falls, so it's at the theory's ceiling of kT/h, about 1e13 per s.", "backward": {"rev-vdW-DF2_zero_point_change_to_the_top_eV": -0.02, "rev-vdW-DF2_prefactor_over_the_top_at_300_°C_per_s": "9.1e+12", "log10_rate_constant_per_s": {"rev-vdW-DF2": [11.5, 11.8, 12.1], "r²SCAN+rVV10": [10.6, 11.1, 11.4], "optB88-vdW": [11.7, 12.0, 12.2], "RPBE": [8.8, 9.6, 10.2], "range": [2.9, 2.4, 2.0], "range_without_RPBE": [1.1, 0.9, 0.8]}}}, "in_rev-vdW-DF2": {"apart": {"Al(MeCp)I*": "Al to 4 Al and 1 Zr; I to 1 Al", "Al(MeCp)*": "Al to 4 Al and 1 Zr", "I*": "I to 2 Al"}, "along_the_path": {"before": {"eV_against_the_top_on_the_structures_mesh": 0.0, "parting_Al1–I15_Å": 2.94, "bonded": "Al to 4 Al and 1 Zr; I to 1 Al"}, "top": {"eV_against_the_top_on_the_structures_mesh": 0.0, "parting_Al1–I15_Å": 2.94, "bonded": "Al to 4 Al and 1 Zr; I to 1 Al"}, "after": {"eV_against_the_top_on_the_structures_mesh": -0.12, "parting_Al1–I15_Å": 4.19, "bonded": "Al to 4 Al and 1 Zr; I to 2 Al"}}, "at_the_top": {"bonds_to_the_slab_Å": {"Al1–Zr(s)": [2.7], "Al1–Al(s)": [2.84, 2.9, 3.06, 3.13], "I15–Al(s)": [2.78]}, "own_bonds_Å": {"C2–C6": 1.49, "C6–C7": 1.41, "C7–C9": 1.43, "Al1–C11": 2.48, "C9–C11": 1.39, "Al1–C13": 2.09, "C6–C13": 1.44, "C11–C13": 1.46, "Al1–I15": 2.94}, "bader_charge_e": -0.74, "bader_charges_e": {"Al1": 0.7, "C2": 0.02, "C6": -0.06, "C7": -0.2, "C9": -0.08, "C11": -0.17, "C13": -0.49, "I15": -0.71}, "work_function_eV": {"clean": 4.21, "with_it": 3.96}, "d_band_centre_of_the_bonded_atoms_when_clean_eV": 1.24, "largest_move_of_a_slab_atom_Å": 0.11, "wavenumbers_cm-1": "21 36 47 67 85 91 102 120 123 137 191 199 274 331 421 580 617 620 740 760 808 826 872 918 953 987 1009 1027 1070 1181 1216 1317 1359 1362 1404 1417 1433 1476 2909 2966 3004 3083 3098 3109 3128", "structure_Å": "Al1 0.00 0.00 1.24; C2 1.58 2.94 2.89; H3 1.58 4.01 2.64; H4 2.32 2.44 2.24; H5 1.93 2.83 3.92; C6 0.21 2.35 2.73; C7 -0.96 3.01 2.31; H8 -1.03 4.07 2.07; C9 -2.07 2.11 2.45; H10 -3.11 2.36 2.22; C11 -1.60 0.89 2.93; H12 -2.19 0.02 3.19; C13 -0.15 1.00 3.08; H14 0.45 0.38 3.75; I15 -0.01 -2.59 2.64; Zr(s) 0.25 0.11 -1.44; Al(s) 2.80 -0.36 0.05; Al(s) 0.84 -2.41 0.00; Al(s) -2.39 0.64 -0.28; Al(s) -0.32 2.75 -0.22"}}, "notes": ["Another path has a saddle in rev-vdW-DF2, at +0.31 eV from this top."], "run_times": ["a search for a fragment's poses with the learned potential PET-MAD (99 atoms): 1,754 s on 16 vCPUs (Intel Xeon).", "a search for a step's saddles with the learned potential PET-MAD (99 atoms): 1,436 s on 16 vCPUs (Intel Xeon).", "rev-vdW-DF2 search for a saddle and its ends in our DFT code, with the learned potential PET-MAD choosing the steps, 2 runs (99 atoms): 372 to 1,422 s each on 16 vCPUs (AMD EPYC).", "rev-vdW-DF2 relaxation of a slab in our DFT code (84 atoms): 34 s on 16 vCPUs (Intel Xeon).", "rev-vdW-DF2 single point on a slab in our DFT code, with a search for lower electronic states, 3 runs (84 to 99 atoms): 20 to 343 s each on 16 vCPUs (AMD EPYC).", "r²SCAN+rVV10 single point on a slab in our DFT code, with a search for lower electronic states, 2 runs (84 to 99 atoms): 112 to 203 s each on 16 vCPUs (AMD EPYC).", "optB88-vdW single point on a slab in our DFT code, with a search for lower electronic states, 2 runs (84 to 99 atoms): 71 to 78 s each on 16 vCPUs (AMD EPYC, Intel Xeon).", "RPBE single point on a slab in our DFT code, with a search for lower electronic states, 2 runs (84 to 99 atoms): 30 to 38 s each on 16 vCPUs (AMD EPYC).", "searches for saddles and their ends with a learned potential, and not DFT (99 atoms): 30 s on one shared H100.", "rev-vdW-DF2 force constants of an adsorbate by finite differences in our DFT code, 3 runs (99 atoms): 512 to 1,561 s each on 16 vCPUs (AMD EPYC, Intel Xeon)."]}